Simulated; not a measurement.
{"formula": "Rb3PbNi2F9", "space_group": "P-3m1", "property": "magnetic ordering temperature, exchange couplings and magnons", "method": {"name": "r²SCAN+U (U = 2.4 eV on Ni) fit to collinear orders' energies, with a classical Monte Carlo", "program": "The DFT code and UppASD 6.0.2", "known_error": "On oxides and fluorides with a U it was mostly too low, and came within a quarter of the measured ordering temperature for 7 of 9 in our first test but only 1 of 11 in a second, where it gave 0.1 to 2 times the measured one, and it was far too high for a ferromagnetic iodide."}, "notes": ["The couplings are from the energies of collinear orders, with the relaxed crystal held. 12 runs were made, in cells of up to 30 atoms. The k-meshes have 18 to 36 points.", "The magnons are from linear spin-wave theory without anisotropy.", "The Curie–Weiss temperature is much rougher than an ordering temperature, and can have the wrong sign where couplings compete.", "A coupling's neighbours are the number of such pairs that an atom of its first site has, on average.", "With the same couplings, quantum spins S would have mean-field and Curie–Weiss temperatures (S + 1)/S times as large as these classical ones.", "With a U the couplings and magnons may still be too strong. Classical spins order too low, which can hide that in the temperature.", "The values leave out spin–orbit coupling.", "The remaining notes are on the crystal's structure and ground state.", "In our tests on five chlorides and bromides, the gap in r²SCAN with a U was up to 1.5 eV too narrow. We have tested no fluoride, whose gap may be several eV too narrow.", "With spin–orbit coupling a gap in r²SCAN+U is usually too narrow, so it needn't be nearer the real one than the gap without.", "r²SCAN+U can choose the wrong magnetic order, or give one to a crystal that really has none."], "caution": "Some of these results are doubtful; see the notes after them.", "structure": {"cell": {"a": 6.015, "c": 7.61}, "sites": [["Rb", "1a", 0, 0, 0], ["Rb", "2d", "1/3", "2/3", 0.3102], ["Pb", "1b", 0, 0, 0.5], ["Ni", "2d", "1/3", "2/3", 0.8521], ["F", "3e", 0.5, 0, 0], ["F", "6i", 0.1795, 0.8205, 0.6966]], "relaxed_in": "r²SCAN+U (U = 2.4 eV on Ni)", "starting_structure": "a calculated one from the Alexandria database"}, "values": {"neel_temperature_K": 59, "mean_field_temperature_K": 106, "curie_weiss_temperature_K": -106, "model_keeps_the_order": true, "magnon_bandwidth_meV": 27, "fastest_magnon_speed_km_per_s": 10, "slowest_magnon_speed_km_per_s": 7.3, "mean_spins_with_what_they_induce_μB": {"Ni": 2.0}, "chief_couplings": [{"pair": "Ni–Ni", "distance_Å": 4.14, "neighbours": 3, "spins": "opposed", "J_meV": -8.6}, {"pair": "Ni–Ni", "distance_Å": 6.39, "neighbours": 3, "spins": "opposed", "J_meV": -0.5}]}, "ground_state": {"method": "r²SCAN+U", "program": "dft", "energy_above_hull_meV_per_atom": 24, "magnetic_order": "antiferromagnetic"}, "notes_on_the_results": {"notes": ["They are fitted to E = −Σ J e·e over pairs of unit vectors, so a positive J favours parallel spins. There are 5 couplings, out to 7.6 Å, which take in those of longer bonds. Of the couplings, 3 are too small to tell from none, and taken as none. The fit misses the energies by 0.87 meV per spin, where those energies span 28 meV per spin. So large a misfit could hide weak couplings that matter, so the results are rough.", "All of one atom's couplings add up to: Ni +27.3 meV. In such a sum each counts as positive where it favours this order. In the model, parallel spins lie 27 meV per spin above this order, with the structure held.", "In the model this order is stable against every small turn, so no spiral, canting or other order lies lower."]}, "run_times": {"this_property": ["r²SCAN+U single point, 2 runs (15 atoms, 36 k-points, spin-polarised): 26 to 40 s each on 4 vCPUs (Intel Xeon).", "r²SCAN+U single point, 10 runs (30 atoms, spin-polarised): from 6 s (24 k-points) to 31 s (18 k-points) on 16 vCPUs, summing to 2.4 min.", "UppASD, classical Heisenberg Monte Carlo temperature scan with the model's ground state and spin waves (2 spins and 6 couplings per cell, supercells of some thousands of spins): 24 s on 16 vCPUs (AMD EPYC).", "Together these used 50 vCPU-minutes."]}}